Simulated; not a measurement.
{"formula": "YPtCu", "space_group": "P-6m2", "property": "plasma frequency and Fermi velocity", "method": {"name": "r²SCAN", "program": "The DFT code and BoltzTraP2 26.3.1", "known_error": "In our tests on 28 metals, its plasma frequencies missed the measured ones by 13% in the median and were mostly too high, most of all in the magnets Fe and FeSn, at 1.7 and 2.6 times the measured."}, "notes": ["BoltzTraP2 interpolated the bands from 624 irreducible k-points. The sums over the Fermi surface are at 300 K, without spin–orbit coupling. The plasma frequency is Drude's, unscreened. All electrons are taken to have one mean free path λ, which isn't calculated. Correlations that make electrons heavier are left out."], "values": {"plasma_frequency_eV": 4.79, "rms_fermi_velocity_1e5_m_per_s": 5.44, "resistivity_times_mean_free_path_1e-16_ohm_m2": 12.5, "lowest_plasma_frequency_eV": 4.04, "highest_plasma_frequency_eV": 5.12, "resistivity_times_mean_free_path_along_best_axis_1e-16_ohm_m2": 11.0, "resistivity_times_mean_free_path_along_worst_axis_1e-16_ohm_m2": 16.9}, "structure": {"cell": {"a": 4.292, "c": 3.617}, "sites": [["Y", "1a", 0, 0, 0], ["Pt", "1d", "1/3", "2/3", 0.5], ["Cu", "1f", "2/3", "1/3", 0.5]], "relaxed_in": "r²SCAN", "starting_structure": "a calculated one from the Alexandria database"}, "ground_state": {"method": "r²SCAN", "program": "dft", "energy_above_hull_meV_per_atom": 98, "magnetic_order": "none"}, "notes_on_the_results": {"notes": ["The plasma frequency is 5.12 eV in the ab plane and 4.04 along c, with a root mean square of 4.79. On their own k-mesh, these sums have 0.57 states per eV and atom at the Fermi level.", "The resistivity times λ is 11.0 × 10⁻¹⁶ Ω m² in the ab plane and 16.9 along c, with a harmonic mean of 12.5.", "The remaining notes are on the crystal's structure and ground state.", "Another structure of this formula, one from Alexandria in space group Cmcm, lies 57 meV per atom below the crystal."]}, "run_times": {"this_property": ["r²SCAN single point with band energies, 5 runs (3 atoms, 891 k-points): from 10 s (bands at 112 k-points) to 16 s (bands at 624 k-points) on 4 vCPUs (Intel Xeon), summing to 60 s.", "BoltzTraP2, band interpolation and Boltzmann transport, 3 runs (3 atoms, 3 bands): from 6 s (112 irreducible k-points) to 12 s (624 irreducible k-points) on 4 vCPUs (AMD EPYC), summing to 28 s.", "Together these used 5.9 vCPU-minutes."]}}